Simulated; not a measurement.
{"material": "amorphous Si₀.₇B₀.₃O₁.₃₅N₀.₃₄ on GaAs", "family": "amorphous insulators on silicon, germanium and other cubic channels", "design": {"channel": "GaAs", "host": "Si", "guest": "B", "share": 0.3, "nitrogen": 0.2}, "what": "one periodic stack of amorphous Si₀.₇B₀.₃O₁.₃₅N₀.₃₄ and GaAs(001), with two interfaces", "formula": "Ga48As40B18N22O90Si42", "method": "A stack is periodic, with two abrupt interfaces on GaAs(001), and has no native oxide, interlayer, hydrogen or fixed charge. Both of the channel's faces end in Ga. The insulator has just enough extra anions to take the electrons of the faces' cut bonds. The insulator was melted and quenched between the faces by the learned potential PET-MAD, with every mass set to 25 u, under restraints that keep the channel whole, its back bonds free of anions, the anions apart and the film unpolarised. Then r²SCAN relaxed it for up to about eight steps at one k-point, with the channel's inner planes held, and lined up the two sides by the potentials at their atoms. The insulator's edges are medians over 5 cells of the glass alone, which PET-MAD quenched and r²SCAN relaxed. They are from PBE0 with 1/ε∞ of exact exchange, in one snapshot of PET-MAD's zero-point and 300 K vibrations. The channel's edges are HSE06's at r²SCAN's lattice, with the valence edge raised as spin–orbit coupling raises r²SCAN's. The code is our DFT code, but for the channel's lattice and spin–orbit shift and the glass's ε∞, which are VASP's.", "check_against_measurements": {"summary": "This method failed its check, against internal photoemission from one group on 12 channels and photoemission from seven groups on silicon. Between channels, a change in the insulator's conduction edge over the channel's valence edge was 0.68 eV off (root mean square), where 0.5 was allowed and predicting no change gives 0.70. A change of insulator was 0.69 eV off for electrons, against 0.64, and 0.87 for holes, against 0.92. Without silica, both were about twice as far off as predicting no change. Against internal photoemission, the conduction edges of insulators other than silica lay 0.5 eV too low on silicon, on average, and 0.5 eV too high on germanium. Barriers for holes were 0.7 eV too high on average, and Al₂O₃'s and HfO₂'s on silicon 0.9 to 2.3 eV too high. Nine of the alloy channels weren't compared, SiGe among them. The channel's gap, which the barrier for electrons subtracts, is unchecked, as are the density, the permittivity and the bonds.", "properties": {}}, "caveats": ["The potential feels no long-range field, and it sets where the ions near the interface end up, and so the interface's dipole. Melting eight pairs again in r²SCAN moved their mean barriers by up to 0.7 eV, and the standard errors leave that out.", "A stack has a gap if r²SCAN gives it over 0.3 eV at its one k-point. The others are averaged in, and the mean is unsound if they are the majority.", "By our own rule, a cell is partly crystallised if its cations' strongest Bragg peak is over half a perfect crystal's. Glassy ones have 0.15 to 0.4 of it, and some lie between.", "The hybrid's gaps of these glasses can miss those of real films by about 2 eV either way. Silica's is 9.9 eV against a measured 8.9 (Afanas'ev and Stesmans, 2000)."], "this_stack": {"electron_barrier_ev": null, "hole_barrier_ev": null, "r2scan_gap_at_one_k_point_ev": 0.226}, "mean_of_all_stacks": {"electron_barrier_ev": null, "hole_barrier_ev": null, "percent_with_a_gap": 40.0}, "partly_crystallised": false, "strongest_bragg_peak_of_the_cations": 0.143, "mean_atom_of_the_channel_faces": {"bonds_to_insulator_anions": 1.875, "bonds_to_insulator_cations": 0.25, "bonds_along_the_face": 0.0, "share_with_under_four_bonds": 0.188}, "largest_force_left_ev_angstrom": 0.036, "quench_ps": 13.8, "structure_from_learned_potential": {"lattice_angstrom": [[11.336, 0.0, 0.0], [0.0, 11.336, 0.0], [0.0, 0.0, 33.888]], "sites_fractional": [["Ga", 0.9935, 0.978, 0.4104], ["Ga", 0.265, 0.2196, 0.4321], ["Ga", 0.9559, 0.4435, 0.4145], ["Ga", 0.2348, 0.7424, 0.4177], ["Ga", 0.5237, 0.0238, 0.4146], ["Ga", 0.7532, 0.2498, 0.4205], ["Ga", 0.557, 0.5258, 0.4373], ["Ga", 0.7795, 0.7484, 0.421], ["As", 0.1348, 0.3583, 0.3852], ["As", 0.3812, 0.1343, 0.3768], ["As", 0.1342, 0.8725, 0.3711], ["As", 0.3945, 0.6263, 0.3866], ["As", 0.6245, 0.3821, 0.3821], ["As", 0.8779, 0.1273, 0.3768], ["As", 0.6366, 0.8711, 0.3799], ["As", 0.8823, 0.6161, 0.3761], ["Ga", 0.0065, 0.2522, 0.3362], ["Ga", 0.2575, 0.006, 0.3335], ["Ga", 0.0013, 0.7458, 0.3331], ["Ga", 0.2561, 0.5008, 0.3409], ["Ga", 0.5044, 0.2605, 0.3356], ["Ga", 0.7521, 0.9992, 0.3355], ["Ga", 0.5006, 0.7505, 0.3378], ["Ga", 0.7472, 0.4988, 0.3356], ["As", 0.125, 0.125, 0.2927], ["As", 0.375, 0.375, 0.2927], ["As", 0.125, 0.625, 0.2927], ["As", 0.375, 0.875, 0.2927], ["As", 0.625, 0.125, 0.2927], ["As", 0.875, 0.375, 0.2927], ["As", 0.625, 0.625, 0.2927], ["As", 0.875, 0.875, 0.2927], ["Ga", 0.0, 0.0, 0.2509], ["Ga", 0.25, 0.25, 0.2509], ["Ga", 0.0, 0.5, 0.2509], ["Ga", 0.25, 0.75, 0.2509], ["Ga", 0.5, 0.0, 0.2509], ["Ga", 0.75, 0.25, 0.2509], ["Ga", 0.5, 0.5, 0.2509], ["Ga", 0.75, 0.75, 0.2509], ["As", 0.125, 0.375, 0.2091], ["As", 0.375, 0.125, 0.2091], ["As", 0.125, 0.875, 0.2091], ["As", 0.375, 0.625, 0.2091], ["As", 0.625, 0.375, 0.2091], ["As", 0.875, 0.125, 0.2091], ["As", 0.625, 0.875, 0.2091], ["As", 0.875, 0.625, 0.2091], ["Ga", 0.0, 0.25, 0.1673], ["Ga", 0.25, 0.0, 0.1673], ["Ga", 0.0, 0.75, 0.1673], ["Ga", 0.25, 0.5, 0.1673], ["Ga", 0.5, 0.25, 0.1673], ["Ga", 0.75, 0.0, 0.1673], ["Ga", 0.5, 0.75, 0.1673], ["Ga", 0.75, 0.5, 0.1673], ["As", 0.125, 0.125, 0.1254], ["As", 0.375, 0.375, 0.1254], ["As", 0.125, 0.625, 0.1254], ["As", 0.375, 0.875, 0.1254], ["As", 0.625, 0.125, 0.1254], ["As", 0.875, 0.375, 0.1254], ["As", 0.625, 0.625, 0.1254], ["As", 0.875, 0.875, 0.1254], ["Ga", 0.0086, 0.991, 0.0859], ["Ga", 0.2536, 0.252, 0.0815], ["Ga", 0.0035, 0.4971, 0.0835], ["Ga", 0.2453, 0.7543, 0.0821], ["Ga", 0.4854, 0.0107, 0.0865], ["Ga", 0.754, 0.2502, 0.0843], ["Ga", 0.498, 0.498, 0.085], ["Ga", 0.763, 0.7385, 0.0867], ["As", 0.1309, 0.3814, 0.0392], ["As", 0.3677, 0.1191, 0.0373], ["As", 0.1167, 0.8725, 0.0375], ["As", 0.3737, 0.6233, 0.0412], ["As", 0.6249, 0.3813, 0.043], ["As", 0.8817, 0.1134, 0.0494], ["As", 0.6179, 0.8694, 0.0566], ["As", 0.8787, 0.6186, 0.0407], ["Ga", 0.9989, 0.2377, 0.0076], ["Ga", 0.2181, 0.0104, 0.9924], ["Ga", 0.9998, 0.7338, 0.9935], ["Ga", 0.2405, 0.5213, 0.9953], ["Ga", 0.5467, 0.2083, 0.0113], ["Ga", 0.7371, 0.9895, 0.0176], ["Ga", 0.5357, 0.7301, 0.0144], ["Ga", 0.724, 0.525, 0.0001], ["Si", 0.936, 0.4559, 0.7786], ["Si", 0.4234, 0.8478, 0.8241], ["O", 0.4267, 0.6441, 0.6543], ["Si", 0.8217, 0.3444, 0.58], ["Si", 0.8257, 0.8906, 0.7665], ["Si", 0.0505, 0.3886, 0.616], ["O", 0.1356, 0.9409, 0.7048], ["Si", 0.7243, 0.0655, 0.9489], ["O", 0.5229, 0.9558, 0.9031], ["B", 0.5756, 0.452, 0.5157], ["Si", 0.6809, 0.4509, 0.7862], ["Si", 0.6393, 0.795, 0.6051], ["O", 0.7389, 0.4772, 0.8316], ["O", 0.3439, 0.4278, 0.6442], ["O", 0.4998, 0.581, 0.9293], ["O", 0.6457, 0.3094, 0.782], ["Si", 0.9072, 0.1107, 0.7345], ["O", 0.3153, 0.3096, 0.472], ["Si", 0.2813, 0.2364, 0.8099], ["O", 0.5924, 0.0653, 0.5974], ["O", 0.9755, 0.1107, 0.6917], ["O", 0.1442, 0.6601, 0.9741], ["Si", 0.4085, 0.7755, 0.6391], ["Si", 0.2002, 0.6404, 0.9283], ["B", 0.1196, 0.0996, 0.9401], ["O", 0.1621, 0.6483, 0.5608], ["Si", 0.6588, 0.2478, 0.7385], ["N", 0.4677, 0.9366, 0.7846], ["Si", 0.6281, 0.5146, 0.5956], ["Si", 0.2966, 0.9038, 0.576], ["N", 0.9067, 0.9569, 0.7334], ["O", 0.601, 0.8435, 0.5623], ["B", 0.7861, 0.4292, 0.7133], ["O", 0.2748, 0.8775, 0.4633], ["O", 0.8968, 0.937, 0.5106], ["Si", 0.3813, 0.2774, 0.8856], ["Si", 0.494, 0.0012, 0.6235], ["Si", 0.7515, 0.779, 0.9506], ["Si", 0.6169, 0.8132, 0.5159], ["O", 0.6767, 0.8875, 0.7577], ["O", 0.8574, 0.1102, 0.9393], ["O", 0.1176, 0.6619, 0.444], ["O", 0.6781, 0.3974, 0.5039], ["N", 0.4719, 0.0192, 0.4675], ["N", 0.8079, 0.4558, 0.7557], ["N", 0.1967, 0.319, 0.778], ["B", 0.3844, 0.0335, 0.7677], ["O", 0.4525, 0.1564, 0.894], ["O", 0.7849, 0.0507, 0.5526], ["Si", 0.9458, 0.611, 0.9172], ["Si", 0.188, 0.4478, 0.7505], ["Si", 0.0685, 0.2511, 0.7976], ["O", 0.3619, 0.004, 0.6052], ["O", 0.5331, 0.1832, 0.7289], ["Si", 0.8346, 0.9971, 0.8527], ["Si", 0.0002, 0.9649, 0.6917], ["O", 0.2785, 0.7384, 0.9048], ["O", 0.0975, 0.5255, 0.4989], ["O", 0.2716, 0.799, 0.7457], ["B", 0.9157, 0.5507, 0.6603], ["Si", 0.2581, 0.813, 0.8645], ["Si", 0.4541, 0.5052, 0.6615], ["O", 0.3262, 0.8435, 0.6722], ["O", 0.3606, 0.9374, 0.5337], ["Si", 0.9023, 0.7815, 0.6284], ["Si", 0.8613, 0.3928, 0.946], ["O", 0.5967, 0.1528, 0.5242], ["O", 0.4351, 0.3913, 0.9092], ["O", 0.2577, 0.5635, 0.7679], ["O", 0.8891, 0.6678, 0.6584], ["O", 0.8912, 0.8762, 0.4341], ["N", 0.5366, 0.8583, 0.6364], ["O", 0.9693, 0.3499, 0.8091], ["Si", 0.2572, 0.3448, 0.6686], ["Si", 0.2713, 0.9001, 0.7106], ["Si", 0.0847, 0.7728, 0.5584], ["N", 0.4893, 0.4745, 0.4854], ["Si", 0.9136, 0.1803, 0.9018], ["O", 0.9964, 0.1625, 0.7686], ["Si", 0.6073, 0.8561, 0.8828], ["N", 0.6473, 0.6709, 0.9779], ["Si", 0.4241, 0.1357, 0.6997], ["B", 0.186, 0.97, 0.461], ["B", 0.5894, 0.6555, 0.9373], ["O", 0.0343, 0.7693, 0.513], ["O", 0.9496, 0.9491, 0.8763], ["O", 0.9736, 0.7489, 0.5897], ["O", 0.9647, 0.494, 0.944], ["O", 0.1006, 0.1461, 0.9797], ["O", 0.4913, 0.0788, 0.6637], ["O", 0.8631, 0.7551, 0.7746], ["O", 0.7372, 0.4603, 0.9512], ["Si", 0.6712, 0.1294, 0.5647], ["N", 0.0612, 0.1615, 0.906], ["O", 0.1278, 0.86, 0.8616], ["Si", 0.1631, 0.5175, 0.5426], ["O", 0.8286, 0.5401, 0.5007], ["N", 0.8933, 0.7232, 0.9471], ["B", 0.7647, 0.6392, 0.4875], ["O", 0.3768, 0.3018, 0.8382], ["O", 0.6902, 0.6921, 0.5165], ["O", 0.687, 0.6231, 0.4486], ["O", 0.247, 0.252, 0.8987], ["O", 0.4898, 0.7954, 0.493], ["O", 0.1026, 0.4295, 0.5742], ["O", 0.8499, 0.7246, 0.4727], ["B", 0.793, 0.4324, 0.5111], ["O", 0.9475, 0.7673, 0.8457], ["O", 0.1446, 0.3112, 0.6416], ["O", 0.6312, 0.6541, 0.6042], ["O", 0.0115, 0.5039, 0.642], ["O", 0.7639, 0.468, 0.5954], ["B", 0.5379, 0.077, 0.9025], ["N", 0.1536, 0.8943, 0.5723], ["O", 0.5634, 0.4614, 0.6341], ["O", 0.7726, 0.1561, 0.7409], ["N", 0.2914, 0.5268, 0.9413], ["O", 0.6551, 0.1333, 0.4458], ["O", 0.2081, 0.4219, 0.7055], ["N", 0.7449, 0.9205, 0.965], ["O", 0.7016, 0.3446, 0.7059], ["O", 0.293, 0.4613, 0.5331], ["O", 0.3507, 0.9216, 0.8578], ["O", 0.8713, 0.3168, 0.9058], ["O", 0.882, 0.3232, 0.9864], ["O", 0.7185, 0.2478, 0.5852], ["Si", 0.9647, 0.7061, 0.8036], ["N", 0.6476, 0.745, 0.9137], ["O", 0.2108, 0.0829, 0.4552], ["O", 0.8621, 0.3491, 0.4433], ["B", 0.1513, 0.2018, 0.8792], ["O", 0.2737, 0.5388, 0.4612], ["O", 0.963, 0.8856, 0.6555], ["O", 0.0955, 0.7144, 0.788], ["N", 0.4697, 0.4839, 0.7097], ["O", 0.9231, 0.5667, 0.8144], ["O", 0.3259, 0.2312, 0.6878], ["O", 0.0484, 0.4902, 0.7533], ["N", 0.3126, 0.7438, 0.821], ["Si", 0.6029, 0.0662, 0.4859], ["B", 0.1595, 0.5758, 0.4683], ["N", 0.3538, 0.0227, 0.7274], ["N", 0.1976, 0.0038, 0.9391], ["O", 0.6465, 0.118, 0.9127], ["O", 0.0703, 0.9337, 0.4613], ["O", 0.7713, 0.8305, 0.6189], ["B", 0.0111, 0.858, 0.8622], ["O", 0.0802, 0.6341, 0.9011], ["O", 0.9331, 0.311, 0.6077], ["B", 0.8308, 0.5368, 0.8453], ["O", 0.8482, 0.479, 0.6844], ["B", 0.521, 0.5189, 0.742], ["O", 0.7247, 0.9271, 0.8709], ["B", 0.7909, 0.9759, 0.5209], ["Si", 0.3988, 0.9075, 0.4896], ["Si", 0.3437, 0.4405, 0.4884], ["O", 0.5465, 0.8026, 0.8431], ["B", 0.4084, 0.499, 0.9257], ["O", 0.349, 0.7805, 0.5962], ["B", 0.5744, 0.9118, 0.7697], ["O", 0.8322, 0.9692, 0.8062], ["O", 0.3517, 0.1189, 0.7932], ["Si", 0.2383, 0.7017, 0.7789], ["N", 0.5769, 0.5468, 0.7759], ["O", 0.8542, 0.5749, 0.8817], ["Si", 0.9501, 0.8363, 0.4809], ["N", 0.1526, 0.1956, 0.836], ["N", 0.6833, 0.9423, 0.499], ["N", 0.6606, 0.1177, 0.991], ["O", 0.5596, 0.4805, 0.555], ["O", 0.8475, 0.136, 0.8611], ["O", 0.8627, 0.3614, 0.5347]]}, "structure_after_r2scan": {"lattice_angstrom": [[11.336, 0.0, 0.0], [0.0, 11.336, 0.0], [0.0, 0.0, 33.888]], "sites_fractional": [["Ga", 0.99, 0.9832, 0.4067], ["Ga", 0.2578, 0.2256, 0.4282], ["Ga", 0.9511, 0.4499, 0.4137], ["Ga", 0.2287, 0.7488, 0.4151], ["Ga", 0.5181, 0.0298, 0.4104], ["Ga", 0.7457, 0.2527, 0.417], ["Ga", 0.5423, 0.5345, 0.4336], ["Ga", 0.768, 0.7518, 0.4162], ["As", 0.129, 0.3629, 0.3837], ["As", 0.3771, 0.1403, 0.3737], ["As", 0.1313, 0.8767, 0.3681], ["As", 0.3882, 0.631, 0.3847], ["As", 0.6174, 0.3857, 0.3801], ["As", 0.8735, 0.1303, 0.3747], ["As", 0.6295, 0.8753, 0.3773], ["As", 0.8786, 0.6173, 0.3745], ["Ga", 0.0054, 0.2535, 0.3355], ["Ga", 0.2587, 0.0077, 0.3326], ["Ga", 0.9996, 0.7449, 0.3329], ["Ga", 0.2543, 0.5013, 0.3408], ["Ga", 0.5064, 0.2614, 0.3342], ["Ga", 0.7508, 0.9994, 0.3345], ["Ga", 0.4989, 0.7503, 0.3365], ["Ga", 0.7459, 0.4972, 0.3351], ["As", 0.125, 0.125, 0.2927], ["As", 0.375, 0.375, 0.2927], ["As", 0.125, 0.625, 0.2927], ["As", 0.375, 0.875, 0.2927], ["As", 0.625, 0.125, 0.2927], ["As", 0.875, 0.375, 0.2927], ["As", 0.625, 0.625, 0.2927], ["As", 0.875, 0.875, 0.2927], ["Ga", 0.0, 0.0, 0.2509], ["Ga", 0.25, 0.25, 0.2509], ["Ga", 0.0, 0.5, 0.2509], ["Ga", 0.25, 0.75, 0.2509], ["Ga", 0.5, 0.0, 0.2509], ["Ga", 0.75, 0.25, 0.2509], ["Ga", 0.5, 0.5, 0.2509], ["Ga", 0.75, 0.75, 0.2509], ["As", 0.125, 0.375, 0.2091], ["As", 0.375, 0.125, 0.2091], ["As", 0.125, 0.875, 0.2091], ["As", 0.375, 0.625, 0.2091], ["As", 0.625, 0.375, 0.2091], ["As", 0.875, 0.125, 0.2091], ["As", 0.625, 0.875, 0.2091], ["As", 0.875, 0.625, 0.2091], ["Ga", 0.0, 0.25, 0.1673], ["Ga", 0.25, 0.0, 0.1673], ["Ga", 0.0, 0.75, 0.1673], ["Ga", 0.25, 0.5, 0.1673], ["Ga", 0.5, 0.25, 0.1673], ["Ga", 0.75, 0.0, 0.1673], ["Ga", 0.5, 0.75, 0.1673], ["Ga", 0.75, 0.5, 0.1673], ["As", 0.125, 0.125, 0.1254], ["As", 0.375, 0.375, 0.1254], ["As", 0.125, 0.625, 0.1254], ["As", 0.375, 0.875, 0.1254], ["As", 0.625, 0.125, 0.1254], ["As", 0.875, 0.375, 0.1254], ["As", 0.625, 0.625, 0.1254], ["As", 0.875, 0.875, 0.1254], ["Ga", 0.0053, 0.9938, 0.0847], ["Ga", 0.2515, 0.253, 0.0807], ["Ga", 0.001, 0.4989, 0.082], ["Ga", 0.2425, 0.7562, 0.0812], ["Ga", 0.4834, 0.0112, 0.0855], ["Ga", 0.7518, 0.2521, 0.0836], ["Ga", 0.4961, 0.4998, 0.0842], ["Ga", 0.7601, 0.7402, 0.0859], ["As", 0.1276, 0.3826, 0.0367], ["As", 0.36, 0.1166, 0.0356], ["As", 0.1102, 0.8729, 0.0353], ["As", 0.3676, 0.6235, 0.0389], ["As", 0.6214, 0.3833, 0.0412], ["As", 0.8775, 0.1158, 0.047], ["As", 0.6158, 0.8696, 0.0545], ["As", 0.8699, 0.6189, 0.038], ["Ga", 0.9948, 0.2397, 0.0044], ["Ga", 0.2043, 0.0087, 0.9872], ["Ga", 0.9868, 0.7355, 0.9901], ["Ga", 0.2309, 0.5272, 0.9912], ["Ga", 0.5377, 0.2101, 0.0107], ["Ga", 0.731, 0.992, 0.0148], ["Ga", 0.5291, 0.7319, 0.012], ["Ga", 0.7143, 0.5274, 0.9962], ["Si", 0.9203, 0.4593, 0.7736], ["Si", 0.3972, 0.8557, 0.8215], ["O", 0.409, 0.6477, 0.6457], ["Si", 0.8087, 0.3482, 0.5755], ["Si", 0.8121, 0.8964, 0.7632], ["Si", 0.0361, 0.3952, 0.6114], ["O", 0.1196, 0.9418, 0.7004], ["Si", 0.7101, 0.0677, 0.9468], ["O", 0.5029, 0.9575, 0.9003], ["B", 0.5631, 0.4621, 0.5117], ["Si", 0.6671, 0.4526, 0.7816], ["Si", 0.622, 0.8024, 0.6003], ["O", 0.7274, 0.4758, 0.8267], ["O", 0.3336, 0.4292, 0.6401], ["O", 0.4892, 0.5831, 0.9231], ["O", 0.6316, 0.3118, 0.7759], ["Si", 0.8921, 0.114, 0.7285], ["O", 0.3074, 0.3144, 0.4682], ["Si", 0.2651, 0.2403, 0.8052], ["O", 0.5714, 0.0691, 0.5903], ["O", 0.9598, 0.111, 0.6856], ["O", 0.1316, 0.6643, 0.9705], ["Si", 0.3878, 0.7805, 0.6327], ["Si", 0.1858, 0.6477, 0.9245], ["B", 0.1055, 0.0979, 0.9349], ["O", 0.1405, 0.6534, 0.5557], ["Si", 0.6442, 0.2519, 0.7322], ["N", 0.4481, 0.9407, 0.7817], ["Si", 0.616, 0.5219, 0.5915], ["Si", 0.2763, 0.9093, 0.5696], ["N", 0.8887, 0.9599, 0.728], ["O", 0.5844, 0.8448, 0.5565], ["B", 0.7712, 0.4347, 0.7078], ["O", 0.2657, 0.8823, 0.4572], ["O", 0.8841, 0.9464, 0.5028], ["Si", 0.3653, 0.2791, 0.8814], ["Si", 0.4724, 0.0077, 0.6172], ["Si", 0.738, 0.7811, 0.9469], ["Si", 0.6025, 0.8151, 0.5106], ["O", 0.6618, 0.8981, 0.7575], ["O", 0.8423, 0.1117, 0.9357], ["O", 0.1082, 0.6652, 0.4383], ["O", 0.6656, 0.4095, 0.499], ["N", 0.46, 0.0253, 0.4624], ["N", 0.7927, 0.4609, 0.7501], ["N", 0.181, 0.3248, 0.7735], ["B", 0.3674, 0.0365, 0.7626], ["O", 0.4388, 0.1604, 0.8907], ["O", 0.7706, 0.049, 0.5481], ["Si", 0.9322, 0.6114, 0.9135], ["Si", 0.1729, 0.4544, 0.7468], ["Si", 0.0525, 0.2544, 0.7922], ["O", 0.341, 0.0095, 0.5987], ["O", 0.5193, 0.1862, 0.7223], ["Si", 0.8116, 0.9992, 0.8487], ["Si", 0.9847, 0.9657, 0.6869], ["O", 0.2569, 0.7512, 0.9011], ["O", 0.0847, 0.5285, 0.4931], ["O", 0.2574, 0.8002, 0.7407], ["B", 0.8975, 0.557, 0.6541], ["Si", 0.2306, 0.8303, 0.8621], ["Si", 0.4411, 0.5122, 0.6565], ["O", 0.3048, 0.8454, 0.6661], ["O", 0.3468, 0.9423, 0.528], ["Si", 0.8827, 0.7891, 0.6222], ["Si", 0.8523, 0.3925, 0.9426], ["O", 0.5913, 0.1591, 0.5181], ["O", 0.4167, 0.3949, 0.9042], ["O", 0.2391, 0.5707, 0.7651], ["O", 0.8661, 0.6725, 0.6504], ["O", 0.8901, 0.8725, 0.4264], ["N", 0.5152, 0.8648, 0.6298], ["O", 0.9534, 0.353, 0.8037], ["Si", 0.2437, 0.3518, 0.6652], ["Si", 0.2559, 0.9011, 0.7057], ["Si", 0.0655, 0.7797, 0.5525], ["N", 0.4761, 0.4833, 0.4814], ["Si", 0.8981, 0.18, 0.8981], ["O", 0.9823, 0.1694, 0.7614], ["Si", 0.5852, 0.8588, 0.8784], ["N", 0.6349, 0.6734, 0.9728], ["Si", 0.4068, 0.1391, 0.6948], ["B", 0.1763, 0.9748, 0.4561], ["B", 0.5768, 0.6587, 0.9321], ["O", 0.0182, 0.77, 0.5065], ["O", 0.91, 0.9385, 0.877], ["O", 0.9497, 0.7596, 0.5822], ["O", 0.9548, 0.4939, 0.9395], ["O", 0.0927, 0.1481, 0.9744], ["O", 0.4682, 0.0883, 0.6565], ["O", 0.8432, 0.7589, 0.7707], ["O", 0.728, 0.46, 0.9478], ["Si", 0.6587, 0.1314, 0.5599], ["N", 0.0458, 0.1558, 0.9001], ["O", 0.0998, 0.878, 0.8592], ["Si", 0.146, 0.5228, 0.538], ["O", 0.82, 0.5458, 0.4947], ["N", 0.8791, 0.7229, 0.9431], ["B", 0.752, 0.6436, 0.4825], ["O", 0.3616, 0.3027, 0.8337], ["O", 0.6722, 0.6916, 0.5105], ["O", 0.6772, 0.624, 0.4422], ["O", 0.2306, 0.2503, 0.8932], ["O", 0.4772, 0.7997, 0.4862], ["O", 0.0877, 0.4321, 0.5689], ["O", 0.8314, 0.734, 0.4679], ["B", 0.781, 0.4402, 0.5069], ["O", 0.9322, 0.7664, 0.8418], ["O", 0.1307, 0.3215, 0.6378], ["O", 0.6222, 0.6611, 0.5997], ["O", 0.9944, 0.5126, 0.6355], ["O", 0.7505, 0.4722, 0.5899], ["B", 0.5209, 0.0784, 0.9001], ["N", 0.1351, 0.9016, 0.5635], ["O", 0.5511, 0.4678, 0.6295], ["O", 0.7578, 0.1604, 0.7337], ["N", 0.2801, 0.5363, 0.9367], ["O", 0.6449, 0.1338, 0.44], ["O", 0.1983, 0.4333, 0.7015], ["N", 0.7322, 0.9219, 0.9615], ["O", 0.6864, 0.3505, 0.7001], ["O", 0.2775, 0.4703, 0.5284], ["O", 0.3256, 0.9362, 0.8537], ["O", 0.8607, 0.3178, 0.9019], ["O", 0.8763, 0.3209, 0.9821], ["O", 0.7074, 0.2493, 0.5801], ["Si", 0.9462, 0.71, 0.7991], ["N", 0.6359, 0.75, 0.9087], ["O", 0.2001, 0.0862, 0.4473], ["O", 0.8571, 0.3492, 0.4388], ["B", 0.1352, 0.1992, 0.8737], ["O", 0.2617, 0.54, 0.4556], ["O", 0.9495, 0.8869, 0.6502], ["O", 0.073, 0.7217, 0.7805], ["N", 0.4575, 0.4981, 0.7047], ["O", 0.9079, 0.5696, 0.8094], ["O", 0.3076, 0.2363, 0.6847], ["O", 0.032, 0.4919, 0.7477], ["N", 0.2815, 0.7586, 0.8177], ["Si", 0.5919, 0.0689, 0.4812], ["B", 0.1487, 0.5789, 0.4631], ["N", 0.3415, 0.0225, 0.7218], ["N", 0.1814, 0.0, 0.9336], ["O", 0.631, 0.1155, 0.9101], ["O", 0.0609, 0.939, 0.457], ["O", 0.7529, 0.8439, 0.6135], ["B", 0.9839, 0.8598, 0.8606], ["O", 0.066, 0.6379, 0.8972], ["O", 0.9202, 0.3153, 0.6029], ["B", 0.8179, 0.5367, 0.8409], ["O", 0.8328, 0.4853, 0.6788], ["B", 0.5077, 0.5272, 0.7377], ["O", 0.6883, 0.9362, 0.8579], ["B", 0.7778, 0.9778, 0.5157], ["Si", 0.388, 0.913, 0.4846], ["Si", 0.3318, 0.4461, 0.4848], ["O", 0.5141, 0.8006, 0.8415], ["B", 0.3953, 0.5039, 0.9208], ["O", 0.3295, 0.7858, 0.5895], ["B", 0.5577, 0.9179, 0.7687], ["O", 0.8342, 0.9742, 0.8024], ["O", 0.3333, 0.125, 0.7864], ["Si", 0.217, 0.7094, 0.7752], ["N", 0.5626, 0.5481, 0.7721], ["O", 0.8427, 0.574, 0.8772], ["Si", 0.9373, 0.8409, 0.4753], ["N", 0.1358, 0.197, 0.8304], ["N", 0.6705, 0.9435, 0.4935], ["N", 0.6492, 0.119, 0.9888], ["O", 0.5466, 0.4899, 0.5507], ["O", 0.8311, 0.1371, 0.8572], ["O", 0.8488, 0.3664, 0.5299]]}, "definitions": "The barrier for holes is the channel's valence edge less the insulator's, and that for electrons is the insulator's conduction edge less the channel's. By our own rule, the glass's valence edge passes over one filled level for every 20 anions, which in oxides usually puts it 0.2 to 0.7 eV under the highest, and with nitrogen can put it further. Its conduction edge passes over up to as many empty levels that are spread over fewer than ten atoms.", "notes_on_the_results": {"why_null": "Most of this design's stacks have no gap, so charge can cross their interfaces and pin the line-up. The mean barriers are left null, as are those of each stack with no gap."}, "run_times": ["r²SCAN and HSE06 on the channel's crystal in our DFT code (8 atoms): 46 s on 16 vCPUs (Intel Xeon).", "melt, quench and vibrations of the glass with PET-MAD, 6 runs (126 atoms): 1,902 to 2,313 s each on 4 vCPUs (AMD EPYC, Intel Xeon).", "r²SCAN relaxation of the glass in our DFT code, with no result: 1,329 s on 16 vCPUs (Intel Xeon).", "r²SCAN relaxation of the glass in our DFT code, 5 runs (126 atoms): 247 to 482 s each on 16 vCPUs (Intel Xeon).", "levels of the glass in our DFT code, once with HSE06 and twice with dielectric-dependent PBE0, 5 runs (126 atoms): 265 to 367 s each on 16 vCPUs (AMD EPYC, Intel Xeon).", "melt and quench of the insulator on the channel with PET-MAD, 10 runs (260 atoms): 509 to 1,192 s each on 16 vCPUs (AMD EPYC, Intel Xeon).", "r²SCAN relaxation of the stack in our DFT code, 10 runs (260 atoms): 270 to 664 s each on 16 vCPUs (Intel Xeon)."]}